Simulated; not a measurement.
{"formula": "Sc2Fe9Al8", "space_group": "R-3m", "property": "relaxed structure and formation energy", "method": {"name": "r²SCAN", "program": "dft", "known_error": "On magnetic metals in our tests, it missed measured formation enthalpies by 0.08 eV per atom and volumes by 2% on average. Its competing phases and elements may have used any of our builds. Put on one zero, their energies agreed within 0.13 meV per atom in nine of ten, but about one magnetic run in fifty ended in another state."}, "notes": ["A learned potential took the relaxation's first steps, and DFT finished it. No distortion of lower symmetry was looked for, except any that an order of spins or orbitals brings, so the crystal may be unstable against one.", "The hull is built from a list of measured and predicted phases of these elements, in the same method. Most of those were relaxed by a learned potential and then loosely by DFT, which in a few left the potential's cell as it was.", "In our tests the cohesive energies of 22 transition metals missed by 0.4 eV per atom on average, and a compound carries its elements' errors in proportion.", "The states at the Fermi level are averaged over about 0.1 eV.", "A label such as Fe1 counts that element's sites, in the structure's order.", "The formation energy is relative to hcp Sc (ferromagnetic in r²SCAN, unlike the real metal; the moments lower that metal by about 40 meV per Sc atom), ferromagnetic bcc Fe and fcc Al.", "Our list of phases has no other structure of this formula, so none was compared.", "r²SCAN puts the magnetic metals Cr, Fe and Co too low in energy beside many of their compounds, so one that has been made can seem unstable, most of all where that element is among its competing phases. In our tests, the formation energies of CoSb, Co₂P, Zr₂Co, HfCo₂, FeGe, FeSi and Cr₃Si lay about 0.1 to 0.2 eV per atom above measured ones, but those of Pt's alloys with Cr or Fe (CrPt₃, FePt, FePt₃ and Fe₃Pt) lay about as far below.", "r²SCAN can give a metal moments that are too large, or that the real one lacks, and can choose the wrong order."], "values": {"formation_energy_eV_per_atom": -0.326, "energy_above_hull_meV_per_atom": 2, "cohesive_energy_eV_per_atom": 4.47, "band_gap_eV": 0.0, "states_at_fermi_level_per_eV_per_atom": 0.46, "unenhanced_sommerfeld_coefficient_mJ_per_K2_per_mol_of_atoms": 1.08, "density_g_per_cm3": 5.04, "volume_Å3_per_atom": 14.02, "magnetic_order": "ferromagnetic", "kind_of_order_is_decided_in_this_method": true, "net_moment_μB_per_formula_unit": 16.8, "dimensions_of_bonding": 3, "is_polar": false, "nearest_neighbours_Å": {"Fe–Fe": 2.45, "Fe–Al": 2.5, "Sc–Al": 2.95}, "neighbours": {"Sc": "7 Al (6 at 2.95 and 1 at 3.01 Å), 6 Fe (3 at 2.95 and 3 at 3.00 Å) and 1 Sc at 3.36 Å", "Fe1": "4 Fe at 2.49 Å and 6 Al (4 at 2.50 and 2 at 2.54 Å)", "Fe2": "4 Fe (2 at 2.45 and 2 at 2.49 Å), 5 Al (2 at 2.53, 2 at 2.56 and 1 at 2.57 Å) and 2 Sc at 2.95 and 3.00 Å", "Al1": "6 Fe (3 at 2.54 and 3 at 2.57 Å), 1 Sc at 3.01 Å and 7 Al (1 at 3.12 and 6 at 3.16 Å)", "Al2": "6 Fe (2 at 2.50, 2 at 2.53 and 2 at 2.56 Å), 5 Al (2 at 2.75, 1 at 3.08 and 2 at 3.16 Å) and 2 Sc at 2.95 Å"}, "lowest_mixture_of_other_formulas": [{"formula": "ScFe6Al6", "space_group": "Immm", "share_of_atoms": 0.709, "formation_energy_eV_per_atom": -0.339, "structure_is_from": "the Materials Project"}, {"formula": "Sc6Fe5Al7", "space_group": "P6_3/mcm", "share_of_atoms": 0.152, "formation_energy_eV_per_atom": -0.405, "structure_is_by_analogy": true}, {"formula": "Fe3Al", "space_group": "R-3m", "share_of_atoms": 0.139, "formation_energy_eV_per_atom": -0.188, "structure_is_from": "our own calculations"}], "energy_above_that_mixture_meV_per_atom": 2}, "structure": {"cell": {"a": 8.591, "c": 12.498}, "sites": [["Sc", "6c", 0, 0, 0.3656], ["Fe", "9d", 0.5, 0, 0.5], ["Fe", "18h", 0.1648, 0.8352, 0.4967], ["Al", "6c", 0, 0, 0.1247], ["Al", "18f", 0.3205, 0, 0]], "relaxed_in": "r²SCAN", "before_relaxation": {"source": "a guess, made by putting other elements into another crystal's structure, and relaxing or resizing it with learned potentials", "space_group": "R-3m", "cell": {"a": 8.613, "c": 12.42}, "sites": [["Sc", "6c", 0, 0, 0.3608], ["Fe", "9d", 0.5, 0, 0.5], ["Fe", "18h", 0.1652, 0.8348, 0.4957], ["Al", "6c", 0, 0, 0.1229], ["Al", "18f", 0.3188, 0, 0]]}}, "notes_on_the_results": {"notes": ["The relaxed crystal is itself among the listed phases, one built by analogy with a form of Nd₂Fe₉Al₈."]}, "run_times": {"relaxation_and_ground_state": ["The learned potential PET-OMat, first guess at the structure, which DFT may not use (19 atoms): 10 s on 4 vCPUs (AMD EPYC).", "r²SCAN single point (19 atoms, 50 k-points, spin-polarised): 41 s on 4 vCPUs (AMD EPYC).", "r²SCAN single point, 3 runs (19 atoms, spin-polarised, light settings): from 14 s (175 k-points) to 22 s (196 k-points) on 16 vCPUs (AMD EPYC), summing to 56 s.", "r²SCAN relaxation, 3 runs (spin-polarised): from 23 s (19 atoms, 175 k-points, 7 steps) to 41 s (38 atoms, 108 k-points, 6 steps) on 16 vCPUs (AMD EPYC), summing to 1.7 min.", "r²SCAN single point (19 atoms, 175 k-points, light settings): 17 s on 4 vCPUs (Intel Xeon).", "r²SCAN single point, 18 runs (spin-polarised): from 10 s (19 atoms, 175 k-points, light settings) to 58 s (38 atoms, 108 k-points, light settings) on 16 vCPUs, summing to 7.0 min.", "r²SCAN single point with band energies (19 atoms, 400 k-points, bands at 98 k-points, spin-polarised): 22 s on 16 vCPUs (AMD EPYC).", "Together these used 2.7 vCPU-hours."]}}